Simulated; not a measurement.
{"material": "Pd₅B₂ on GaAs(001)", "family": "metallic compounds on III–V and II–VI semiconductors", "design": {"semiconductor": "GaAs", "face": "(001)", "contact": "Pd5B2"}, "name": "Pd₅B₂ on GaAs(001)", "semiconductor": "GaAs", "semiconductor_face": "(001)", "contact": "Pd5B2", "contact_structure": "relaxed from COD 1525620", "contact_space_group": "C2/c", "spin": "none, so any magnetic order is left out", "terminating_element": null, "segregated_element": null, "method": "Periodic cells of alternating semiconductor and contact, each with two interfaces and its own orientation of the contact, which takes the strain. The learned potential PET-MAD chose each cell's endings and arrangement. Our DFT code then relaxed all but the semiconductor's middle in r²SCAN (PAW, 480 eV). A barrier joins r²SCAN's Fermi level to the bulk's HSE06 band edges through the electrostatic potential in that middle, with spin–orbit coupling in the valence edge. It and the interface energy are means of the cell's two interfaces. The interface energy is against the bulk semiconductor and the strained contact, whose strain energy is the learned potential's, at the chemical potentials given, which are in the middle of any range that is left free, and against the pure element for any added atoms. That with no reservoir has each cell at the potentials that favour it least, of those that the two crystals allow. A relaxation has settled once its forces are under 0.12 eV/Å and the next step promises under 0.03 eV, or once they are under 0.35 eV/Å and two steps have gained under 0.03 eV.", "check_against_measurements": {"summary": "This method failed its comparison with measurements on such contacts. Against 47 published barriers of cleanly laid contacts on III–V crystals, nearly all pure metals and two on an antimony-covered face, it was 0.30 eV off (root mean square), and 0.19 eV too low on average. The difference between two contacts on one crystal was 0.22 eV off, which is worse than the 0.17 eV of predicting none, though the difference between two semiconductors under one metal did beat that. These compounds, the ordered alloys and interface energies are unchecked. So these values are this method's, and aren't known to be a real contact's.", "properties": {}}, "notes": ["arsenic's chemical potential is against its layers as r²SCAN relaxed them, which lie much further apart than in grey arsenic", "every interface is clean and at 0 K; the search lets the outer 3 to 4 Å of each crystal mix, which for a reactive metal can take up most or all of the contact, as that may be only 11 Å thick", "the search is short and can miss the lowest arrangement, and the barriers have no image lowering or band bending", "the k-mesh is shifted to leave out the zone's centre, so states at a band's very edge aren't sampled; a negative barrier means that the Fermi level lies in the band, and its size is rough", "VASP supplied the band edges' small steps from the k-mesh to the true extrema, and the spin–orbit shift"], "caution": "Some of these results are doubtful; see the notes after them.", "electron_barrier_eV": 0.71, "hole_barrier_eV": 0.51, "hse06_band_gap_eV": 1.23, "interface_energy_J_per_m2": 0.65, "interface_energy_with_no_reservoir_J_per_m2": 0.99, "values_are": "means over the cells", "cells_without_a_result": 0, "barrier_standard_error_eV": 0.07, "barrier_standard_error_is": "from the 0.14 eV by which such a contact's cells usually scatter", "chemical_potentials_against_the_elements_eV": {"Ga": -0.45, "As": -0.45, "Pd": -0.19, "B": -0.47}, "cells": [{"contact_face": "(110)", "contact_strains_percent": [3.5, -3.5], "area_angstrom2": 112.5, "formula": "As63B26Ga63Pd83", "electron_barrier_eV": 0.77, "hole_barrier_eV": 0.46, "interface_energy_J_per_m2": 0.6, "rough_electron_barriers_at_the_semiconductors_upper_and_lower_faces_from_the_field_in_its_middle_eV": [0.89, 0.64], "k_mesh": [4, 2, 1], "largest_force_eV_per_angstrom": 0.059, "relaxation_settled": true, "thickest_mixed_layer_angstrom": 2.4, "contact_atoms": 109, "contact_atoms_over_3.6_angstrom_from_the_semiconductors": 57, "structure_from_the_learned_potential": {"lattice_angstrom": [[-8.019, -4.01, 0.0], [4.01, -12.029, 0.0], [1.032, -0.903, 37.538]], "species": ["Pd", "Pd", "Pd", "B", "B", "B", "Pd", "Pd", "Pd", "Pd", "Pd", "Pd", "Pd", "Pd", "Pd", "B", "Pd", "Pd", "Pd", "B", "Pd", "Pd", "Pd", "Ga", "Ga", "Ga", "Pd", "Ga", "Ga", "Pd", "Pd", "Ga", "Pd", "Ga", "Pd", "As", "As", "As", "As", "As", "As", "As", "Ga", "Ga", "Ga", "Ga", "Ga", "Ga", "Ga", "As", "As", "As", "As", "As", "As", "As", "Ga", "Ga", "Ga", "Ga", "Ga", "Ga", "Ga", "As", "As", "As", "As", "As", "As", "As", "Ga", "Ga", "Ga", "Ga", "Ga", "Ga", "Ga", "As", "As", "As", "As", "As", "As", "As", "Ga", "Ga", "Ga", "Ga", "Ga", "Ga", "Ga", "As", "As", "As", "As", "As", "As", "As", "Ga", "Ga", "Ga", "Ga", "Ga", "Ga", "Ga", "As", "As", "As", "As", "As", "As", "As", "Ga", "Ga", "Ga", "Ga", "Ga", "Ga", "Ga", "As", "As", "As", "As", "As", "As", "As", "Ga", "Ga", "Ga", "Ga", "Ga", "Ga", "Ga", "As", "As", "As", "As", "As", "As", "As", "Ga", "Ga", "Ga", "Ga", "Pd", "Ga", "Pd", "As", "As", "As", "As", "As", "Ga", "As", "Pd", "Pd", "Pd", "Pd", "As", "Ga", "Pd", "Pd", "Pd", "Pd", "Pd", "Pd", "Pd", "Pd", "Pd", "Pd", "B", "B", "Pd", "Pd", "B", "Pd", "Pd", "Pd", "B", "B", "Pd", "B", "Pd", "Pd", "Pd", "Pd", "Pd", "B", "B", "B", "Pd", "Pd", "Pd", "Pd", "Pd", "Pd", "B", "B", "B", "Pd", "Pd", "Pd", "Pd", "Pd", "Pd", "Pd", "Pd", "Pd", "Pd", "Pd", "Pd", "B", "B", "B", "Pd", "Pd", "Pd", "Pd", "Pd", "Pd", "B", "B", "B", "Pd", "Pd", "Pd", "Pd", "Pd", "Pd", "B", "B", "B", "Pd", "Pd", "Pd"], "cartesian_positions_angstrom": [[-2.463, -9.798, -16.155], [-3.822, -15.181, -16.102], [-1.257, -4.436, -16.097], [0.507, -3.334, -16.246], [-0.646, -8.76, -16.045], [-2.076, -14.017, -16.072], [-3.392, -2.544, -16.194], [-4.656, -7.948, -16.127], [1.913, -9.27, -15.926], [-6.403, -5.776, -15.355], [-5.05, -10.601, -15.213], [-3.737, -5.451, -15.093], [1.555, -12.134, -15.128], [-1.238, -12.356, -15.001], [0.102, -7.118, -14.941], [2.831, -10.648, -14.606], [1.075, -4.465, -14.557], [-5.458, -3.04, -14.384], [-0.326, -9.787, -14.169], [-4.854, -8.687, -14.15], [-0.794, -2.254, -14.032], [-2.795, -8.051, -13.947], [-3.755, -13.33, -13.912], [-2.825, -10.772, -13.817], [-2.954, -3.337, -13.898], [1.985, -8.218, -13.624], [-1.528, -5.356, -13.341], [-6.68, -4.763, -13.158], [0.28, -12.204, -12.961], [-5.3, -7.034, -12.829], [3.142, -11.646, -12.8], [-0.612, -7.871, -12.586], [-5.686, -9.899, -12.537], [0.264, -3.834, -12.333], [-4.363, -4.514, -12.158], [-3.121, -6.611, -11.878], [0.012, -10.101, -11.417], [-3.742, -10.963, -11.396], [-4.14, -2.131, -11.428], [-3.961, -13.57, -11.393], [-0.347, -1.685, -11.299], [0.004, -5.992, -11.113], [-5.966, -5.914, -10.369], [2.025, -9.947, -9.998], [-5.78, -10.056, -9.917], [-2.017, -13.985, -9.902], [-1.923, -10.168, -9.883], [-2.28, -1.99, -9.857], [-2.006, -6.088, -9.708], [-5.948, -7.919, -8.71], [-6.02, -4.055, -8.64], [1.98, -11.969, -8.534], [2.009, -8.017, -8.484], [-2.016, -8.144, -8.448], [-2.055, -4.001, -8.468], [-1.96, -12.074, -8.386], [0.065, -3.99, -7.178], [-8.001, -4.034, -7.157], [-4.068, -8.016, -7.106], [-4.081, -4.014, -7.093], [0.009, -8.018, -7.055], [-4.012, -12.048, -7.047], [0.052, -12.008, -7.025], [-4.021, -6.02, -5.677], [0.002, -14.044, -5.663], [0.008, -10.009, -5.638], [0.01, -5.982, -5.701], [0.01, -2.012, -5.707], [-4.006, -14.075, -5.68], [-4.026, -10.019, -5.673], [-2.005, -10.024, -4.253], [-2.005, -6.015, -4.253], [-2.005, -2.005, -4.253], [2.005, -10.024, -4.253], [2.005, -6.015, -4.253], [-6.015, -6.015, -4.253], [-2.005, -14.034, -4.253], [-2.005, -8.019, -2.835], [-2.005, -4.01, -2.835], [2.005, -12.029, -2.835], [2.005, -8.019, -2.835], [-6.015, -8.019, -2.835], [-6.015, -4.01, -2.835], [-2.005, -12.029, -2.835], [0.0, -12.029, -1.418], [0.0, -8.019, -1.418], [0.0, -4.01, -1.418], [0.0, 0.0, -1.418], [-4.01, -12.029, -1.418], [-4.01, -8.019, -1.418], [-4.01, -4.01, -1.418], [0.0, -10.024, 0.0], [0.0, -6.015, 0.0], [0.0, -2.005, 0.0], [-4.01, -14.034, 0.0], [-4.01, -10.024, 0.0], [-4.01, -6.015, 0.0], [-4.01, -2.005, 0.0], [-2.005, -2.005, 1.418], [2.005, -10.024, 1.418], [2.005, -6.015, 1.418], [-6.015, -6.015, 1.418], [-2.005, -14.034, 1.418], [-2.005, -10.024, 1.418], [-2.005, -6.015, 1.418], [2.005, -12.029, 2.835], [2.005, -8.019, 2.835], [-6.015, -8.019, 2.835], [-6.015, -4.01, 2.835], [-2.005, -12.029, 2.835], [-2.005, -8.019, 2.835], [-2.005, -4.01, 2.835], [0.0, -4.01, 4.253], [4.01, -12.029, 4.253], [-4.01, -12.029, 4.253], [-4.01, -8.019, 4.253], [-4.01, -4.01, 4.253], [0.0, -12.029, 4.253], [0.0, -8.019, 4.253], [-0.016, -1.998, 5.655], [-4.073, -14.025, 5.701], [-3.966, -10.04, 5.72], [-3.967, -6.027, 5.648], [-0.002, -14.017, 5.631], [0.002, -10.012, 5.681], [-0.021, -6.036, 5.685], [-5.984, -6.074, 6.984], [-2.009, -13.959, 7.008], [-2.031, -1.936, 7.061], [1.993, -6.152, 7.082], [-2.018, -6.075, 7.153], [1.933, -9.943, 7.198], [-1.931, -10.012, 7.191], [-6.002, -4.011, 8.308], [-6.019, -8.091, 8.376], [-2.111, -3.943, 8.44], [-1.974, -12.08, 8.563], [1.867, -12.006, 8.577], [-1.87, -8.021, 8.711], [1.959, -7.997, 8.732], [-4.004, -15.912, 9.646], [-0.007, -3.822, 9.705], [-4.046, -8.446, 9.776], [-4.177, -3.887, 9.892], [-3.9, -11.857, 10.098], [-0.064, -12.376, 10.22], [-0.027, -7.629, 10.394], [0.443, -1.793, 11.097], [-3.376, -14.079, 11.213], [-0.833, -5.438, 11.461], [-2.295, -10.544, 11.462], [-2.663, -2.272, 11.647], [2.234, -7.856, 11.625], [-4.283, -6.971, 11.85], [-4.546, -9.652, 11.92], [-3.182, -4.693, 11.947], [-1.137, -14.504, 12.028], [1.229, -3.896, 12.275], [2.262, -11.209, 12.308], [-0.341, -8.978, 12.419], [-0.398, -11.714, 12.696], [-5.857, -5.212, 12.809], [-3.388, -12.261, 12.969], [0.734, -6.523, 12.997], [-2.013, -7.082, 13.076], [-0.797, -1.514, 13.13], [-3.651, -15.082, 13.682], [-1.107, -4.412, 13.85], [-2.38, -9.8, 13.887], [2.026, -9.14, 13.843], [-5.127, -3.521, 13.926], [-6.349, -8.919, 14.09], [-3.293, -2.49, 14.069], [-4.555, -7.85, 14.129], [0.284, -10.255, 14.22], [-5.06, -10.594, 14.661], [-3.736, -5.21, 14.694], [1.656, -11.842, 14.718], [-1.562, -6.126, 14.961], [-2.845, -11.58, 14.958], [-1.674, -13.614, 14.99], [-0.136, -0.771, 15.019], [-7.001, -6.962, 15.032], [-0.295, -8.316, 15.109], [0.542, -5.735, 15.712], [-0.781, -11.13, 15.738], [-6.137, -4.363, 15.626], [-4.999, -6.452, 15.788], [1.72, -7.8, 15.816], [0.366, -13.153, 15.782], [-2.677, -7.47, 16.096], [-4.084, -12.864, 16.004], [-1.38, -2.133, 16.011], [-3.159, -10.22, 16.675], [3.552, -11.55, 16.709], [-1.841, -4.84, 16.684], [-0.064, -3.767, 16.8], [-1.446, -9.079, 16.932], [-2.699, -14.458, 16.774], [-5.333, -8.328, 16.828], [1.372, -9.671, 16.826], [-4.031, -2.95, 16.818], [2.39, -7.102, 17.69], [1.032, -12.425, 17.678], [-4.351, -5.723, 17.65], [-7.112, -6.099, 17.698], [-0.343, -7.477, 17.805], [-1.774, -12.803, 17.739], [0.49, -4.838, 18.565], [-0.746, -10.256, 18.577], [-6.154, -3.522, 18.542], [-4.642, -9.413, 18.552], [1.959, -10.724, 18.607], [-3.37, -4.05, 18.56], [-1.663, -2.894, 18.68], [-2.869, -8.32, 18.749], [-4.277, -13.639, 18.743], [-2.069, -5.717, 19.383], [-3.362, -11.034, 19.397], [-0.691, -0.321, 19.408], [0.062, -6.638, 19.722], [-1.204, -12.077, 19.678], [-6.532, -5.362, 19.602], [-5.319, -7.515, 19.597], [1.359, -8.836, 19.77], [-4.096, -2.072, 19.724], [-5.859, -10.256, 20.307], [0.906, -11.608, 20.376], [-4.477, -4.872, 20.287], [-3.374, -6.894, 20.529], [-4.625, -12.341, 20.404], [-2.017, -1.594, 20.401], [-1.024, -7.991, 20.841], [-2.452, -13.316, 20.848], [0.263, -2.635, 20.681]]}, "structure_relaxed_in_r2scan": {"lattice_angstrom": [[-8.019, -4.01, 0.0], [4.01, -12.029, 0.0], [1.066, -0.917, 37.528]], "species": ["Pd", "Pd", "Pd", "B", "B", "B", "Pd", "Pd", "Pd", "Pd", "Pd", "Pd", "Pd", "Pd", "Pd", "B", "Pd", "Pd", "Pd", "B", "Pd", "Pd", "Pd", "Ga", "Ga", "Ga", "Pd", "Ga", "Ga", "Pd", "Pd", "Ga", "Pd", "Ga", "Pd", "As", "As", "As", "As", "As", "As", "As", "Ga", "Ga", "Ga", "Ga", "Ga", "Ga", "Ga", "As", "As", "As", "As", "As", "As", "As", "Ga", "Ga", "Ga", "Ga", "Ga", "Ga", "Ga", "As", "As", "As", "As", "As", "As", "As", "Ga", "Ga", "Ga", "Ga", "Ga", "Ga", "Ga", "As", "As", "As", "As", "As", "As", "As", "Ga", "Ga", "Ga", "Ga", "Ga", "Ga", "Ga", "As", "As", "As", "As", "As", "As", "As", "Ga", "Ga", "Ga", "Ga", "Ga", "Ga", "Ga", "As", "As", "As", "As", "As", "As", "As", "Ga", "Ga", "Ga", "Ga", "Ga", "Ga", "Ga", "As", "As", "As", "As", "As", "As", "As", "Ga", "Ga", "Ga", "Ga", "Ga", "Ga", "Ga", "As", "As", "As", "As", "As", "As", "As", "Ga", "Ga", "Ga", "Ga", "Pd", "Ga", "Pd", "As", "As", "As", "As", "As", "Ga", "As", "Pd", "Pd", "Pd", "Pd", "As", "Ga", "Pd", "Pd", "Pd", "Pd", "Pd", "Pd", "Pd", "Pd", "Pd", "Pd", "B", "B", "Pd", "Pd", "B", "Pd", "Pd", "Pd", "B", "B", "Pd", "B", "Pd", "Pd", "Pd", "Pd", "Pd", "B", "B", "B", "Pd", "Pd", "Pd", "Pd", "Pd", "Pd", "B", "B", "B", "Pd", "Pd", "Pd", "Pd", "Pd", "Pd", "Pd", "Pd", "Pd", "Pd", "Pd", "Pd", "B", "B", "B", "Pd", "Pd", "Pd", "Pd", "Pd", "Pd", "B", "B", "B", "Pd", "Pd", "Pd", "Pd", "Pd", "Pd", "B", "B", "B", "Pd", "Pd", "Pd"], "cartesian_positions_angstrom": [[-2.5, -9.786, -16.137], [-3.859, -15.174, -16.089], [-1.279, -4.438, -16.062], [0.474, -3.323, -16.208], [-0.68, -8.748, -16.039], [-2.088, -14.029, -16.083], [-3.421, -2.548, -16.208], [-4.67, -7.965, -16.139], [1.892, -9.3, -15.935], [-6.399, -5.775, -15.36], [-5.09, -10.62, -15.216], [-3.748, -5.464, -15.066], [1.556, -12.157, -15.117], [-1.259, -12.337, -15.012], [0.052, -7.106, -14.937], [2.78, -10.63, -14.572], [1.084, -4.463, -14.553], [-5.475, -2.994, -14.369], [-0.356, -9.782, -14.176], [-4.839, -8.703, -14.157], [-0.773, -2.263, -14.037], [-2.806, -8.045, -13.898], [-3.784, -13.339, -13.891], [-2.841, -10.769, -13.813], [-2.94, -3.326, -13.939], [1.952, -8.23, -13.644], [-1.551, -5.337, -13.322], [-6.61, -4.785, -13.142], [0.281, -12.179, -12.957], [-5.294, -7.039, -12.807], [3.209, -11.688, -12.807], [-0.565, -7.882, -12.553], [-5.74, -9.9, -12.53], [0.278, -3.833, -12.327], [-4.31, -4.495, -12.171], [-3.115, -6.602, -11.85], [0.003, -10.091, -11.377], [-3.754, -10.962, -11.397], [-4.145, -2.1, -11.432], [-3.961, -13.541, -11.364], [-0.331, -1.702, -11.282], [0.016, -5.982, -11.1], [-5.953, -5.911, -10.376], [2.034, -9.937, -9.987], [-5.766, -10.041, -9.911], [-2.019, -13.992, -9.904], [-1.946, -10.172, -9.87], [-2.279, -1.986, -9.866], [-2.011, -6.098, -9.697], [-5.934, -7.908, -8.692], [-6.018, -4.06, -8.627], [1.981, -11.968, -8.528], [2.012, -8.006, -8.475], [-2.015, -8.15, -8.429], [-2.051, -3.998, -8.473], [-1.959, -12.082, -8.38], [0.07, -3.995, -7.181], [-8.002, -4.04, -7.153], [-4.06, -8.019, -7.09], [-4.076, -4.015, -7.095], [0.009, -8.013, -7.051], [-4.009, -12.051, -7.045], [0.051, -12.009, -7.027], [-4.016, -6.016, -5.672], [0.005, -14.043, -5.663], [0.008, -10.009, -5.638], [0.006, -5.979, -5.695], [0.008, -2.016, -5.703], [-4.007, -14.077, -5.677], [-4.025, -10.023, -5.666], [-2.005, -10.024, -4.253], [-2.005, -6.015, -4.253], [-2.005, -2.005, -4.253], [2.005, -10.024, -4.253], [2.005, -6.015, -4.253], [-6.015, -6.015, -4.253], [-2.005, -14.034, -4.253], [-2.005, -8.019, -2.835], [-2.005, -4.01, -2.835], [2.005, -12.029, -2.835], [2.005, -8.019, -2.835], [-6.015, -8.019, -2.835], [-6.015, -4.01, -2.835], [-2.005, -12.029, -2.835], [0.0, -12.029, -1.418], [0.0, -8.019, -1.418], [0.0, -4.01, -1.418], [0.0, 0.0, -1.418], [-4.01, -12.029, -1.418], [-4.01, -8.019, -1.418], [-4.01, -4.01, -1.418], [0.0, -10.024, 0.0], [0.0, -6.015, 0.0], [0.0, -2.005, 0.0], [-4.01, -14.034, 0.0], [-4.01, -10.024, 0.0], [-4.01, -6.015, 0.0], [-4.01, -2.005, 0.0], [-2.005, -2.005, 1.418], [2.005, -10.024, 1.418], [2.005, -6.015, 1.418], [-6.015, -6.015, 1.418], [-2.005, -14.034, 1.418], [-2.005, -10.024, 1.418], [-2.005, -6.015, 1.418], [2.005, -12.029, 2.835], [2.005, -8.019, 2.835], [-6.015, -8.019, 2.835], [-6.015, -4.01, 2.835], [-2.005, -12.029, 2.835], [-2.005, -8.019, 2.835], [-2.005, -4.01, 2.835], [0.0, -4.01, 4.253], [4.01, -12.029, 4.253], [-4.01, -12.029, 4.253], [-4.01, -8.019, 4.253], [-4.01, -4.01, 4.253], [0.0, -12.029, 4.253], [0.0, -8.019, 4.253], [-0.014, -1.999, 5.645], [-4.068, -14.026, 5.7], [-3.97, -10.044, 5.719], [-3.968, -6.026, 5.636], [0.0, -14.018, 5.619], [0.017, -10.012, 5.677], [-0.016, -6.036, 5.677], [-5.985, -6.08, 6.972], [-2.002, -13.955, 7.008], [-2.028, -1.935, 7.041], [1.992, -6.161, 7.094], [-2.017, -6.071, 7.133], [1.952, -9.957, 7.213], [-1.926, -10.005, 7.179], [-5.975, -4.019, 8.282], [-6.038, -8.093, 8.368], [-2.103, -3.946, 8.398], [-1.923, -12.066, 8.55], [1.879, -12.032, 8.576], [-1.902, -8.006, 8.665], [1.969, -8.023, 8.74], [-3.967, -15.923, 9.609], [-0.027, -3.833, 9.698], [-4.057, -8.42, 9.757], [-4.154, -3.852, 9.874], [-3.874, -11.793, 10.042], [-0.049, -12.433, 10.218], [-0.034, -7.624, 10.345], [0.432, -1.804, 11.082], [-3.447, -14.061, 11.189], [-0.849, -5.472, 11.42], [-2.295, -10.459, 11.45], [-2.665, -2.305, 11.697], [2.254, -7.877, 11.587], [-4.332, -6.954, 11.823], [-4.558, -9.639, 11.906], [-3.177, -4.726, 11.927], [-1.157, -14.459, 11.989], [1.219, -3.888, 12.266], [2.244, -11.131, 12.267], [-0.323, -8.93, 12.467], [-0.4, -11.649, 12.662], [-5.861, -5.169, 12.787], [-3.341, -12.246, 12.978], [0.742, -6.524, 12.957], [-2.031, -7.087, 13.104], [-0.787, -1.522, 13.15], [-3.606, -15.084, 13.686], [-1.124, -4.406, 13.874], [-2.408, -9.776, 13.915], [2.051, -9.117, 13.854], [-5.229, -3.47, 13.915], [-6.36, -8.924, 14.091], [-3.336, -2.504, 14.091], [-4.56, -7.849, 14.13], [0.298, -10.235, 14.252], [-5.06, -10.588, 14.668], [-3.744, -5.214, 14.694], [1.645, -11.84, 14.682], [-1.557, -6.114, 14.984], [-2.828, -11.582, 14.969], [-1.689, -13.616, 15.026], [-0.128, -0.75, 15.009], [-6.996, -6.984, 15.036], [-0.301, -8.337, 15.146], [0.54, -5.753, 15.71], [-0.775, -11.147, 15.744], [-6.136, -4.374, 15.647], [-5.017, -6.45, 15.802], [1.712, -7.782, 15.836], [0.381, -13.15, 15.793], [-2.68, -7.463, 16.097], [-4.09, -12.853, 16.016], [-1.376, -2.125, 15.994], [-3.154, -10.227, 16.685], [3.54, -11.544, 16.696], [-1.845, -4.839, 16.696], [-0.083, -3.743, 16.812], [-1.473, -9.051, 16.976], [-2.716, -14.448, 16.809], [-5.324, -8.353, 16.835], [1.398, -9.691, 16.824], [-4.018, -2.967, 16.833], [2.405, -7.127, 17.702], [1.035, -12.438, 17.68], [-4.348, -5.743, 17.66], [-7.1, -6.091, 17.699], [-0.336, -7.461, 17.822], [-1.764, -12.792, 17.753], [0.482, -4.831, 18.553], [-0.744, -10.248, 18.569], [-6.155, -3.512, 18.55], [-4.666, -9.414, 18.577], [1.961, -10.733, 18.61], [-3.349, -4.067, 18.547], [-1.649, -2.897, 18.681], [-2.879, -8.326, 18.738], [-4.269, -13.658, 18.742], [-2.075, -5.724, 19.425], [-3.367, -11.048, 19.411], [-0.689, -0.342, 19.399], [0.063, -6.639, 19.738], [-1.214, -12.071, 19.679], [-6.549, -5.352, 19.596], [-5.323, -7.52, 19.596], [1.372, -8.845, 19.766], [-4.086, -2.079, 19.707], [-5.873, -10.254, 20.306], [0.903, -11.605, 20.362], [-4.488, -4.864, 20.289], [-3.402, -6.901, 20.566], [-4.629, -12.356, 20.396], [-2.04, -1.583, 20.405], [-1.024, -8.011, 20.828], [-2.442, -13.346, 20.842], [0.276, -2.656, 20.689]]}}, {"contact_face": "(310)", "contact_strains_percent": [5.5, -0.9], "area_angstrom2": 112.5, "formula": "As56B28Ga64Pd79", "electron_barrier_eV": 0.7, "hole_barrier_eV": 0.52, "interface_energy_J_per_m2": 0.56, "k_mesh": [6, 2, 1], "largest_force_eV_per_angstrom": 0.062, "relaxation_settled": true, "thickest_mixed_layer_angstrom": 1.0, "contact_atoms": 107, "contact_atoms_over_3.6_angstrom_from_the_semiconductors": 60, "structure_from_the_learned_potential": {"lattice_angstrom": [[4.01, 4.01, 0.0], [-16.039, 12.029, 0.0], [-4.606, 3.434, 36.41]], "species": ["Pd", "Pd", "Pd", "Pd", "Pd", "B", "B", "Pd", "B", "B", "Pd", "Pd", "Pd", "Pd", "Pd", "Pd", "Pd", "B", "B", "B", "Pd", "Pd", "Pd", "B", "Pd", "Pd", "Pd", "Pd", "Ga", "Ga", "Pd", "Pd", "Ga", "Ga", "Pd", "Pd", "Pd", "Pd", "Ga", "Ga", "Ga", "As", "As", "As", "As", "As", "As", "As", "Ga", "Ga", "Ga", "Ga", "Ga", "Ga", "Ga", "As", "As", "As", "As", "As", "As", "As", "Ga", "Ga", "Ga", "Ga", "Ga", "Ga", "Ga", "As", "As", "As", "As", "As", "As", "As", "Ga", "Ga", "Ga", "Ga", "Ga", "Ga", "Ga", "As", "As", "As", "As", "As", "As", "As", "Ga", "Ga", "Ga", "Ga", "Ga", "Ga", "Ga", "As", "As", "As", "As", "As", "As", "As", "Ga", "Ga", "Ga", "Ga", "Ga", "Ga", "Ga", "As", "As", "As", "As", "As", "As", "As", "Ga", "Ga", "Ga", "Ga", "Ga", "Ga", "Ga", "As", "As", "As", "As", "As", "As", "As", "Ga", "Ga", "Ga", "Ga", "Ga", "Ga", "Ga", "As", "As", "As", "As", "As", "As", "As", "Ga", "Ga", "Ga", "Ga", "Ga", "Ga", "Pd", "Ga", "Ga", "Pd", "Pd", "Pd", "Pd", "Pd", "Pd", "Pd", "Pd", "Pd", "Pd", "Pd", "B", "B", "Pd", "B", "B", "Pd", "Pd", "Pd", "Pd", "B", "Pd", "Pd", "B", "Pd", "B", "B", "Pd", "Pd", "Pd", "Pd", "Pd", "B", "B", "Pd", "Pd", "Pd", "Pd", "Pd", "Pd", "Pd", "Pd", "B", "B", "Pd", "Pd", "Pd", "Pd", "Pd", "Pd", "B", "B", "B", "B", "Pd", "Pd", "Pd", "Pd", "Pd", "Pd", "B", "B", "Pd", "Pd", "Pd", "Pd", "Pd", "Pd", "Pd", "Pd", "B", "B"], "cartesian_positions_angstrom": [[-6.301, 9.053, -17.052], [1.769, 3.058, -17.03], [-10.745, 8.245, -17.041], [-2.475, 2.117, -17.015], [-7.994, 6.812, -16.632], [-8.46, 8.899, -16.635], [-0.372, 2.892, -16.677], [0.039, 0.782, -16.471], [-11.353, 11.998, -16.362], [-3.326, 6.07, -16.414], [-3.641, 8.15, -16.086], [-11.838, 14.169, -15.825], [-13.43, 11.887, -15.779], [-5.373, 5.866, -15.904], [-1.077, 6.87, -15.743], [-9.54, 12.73, -15.287], [-2.473, 4.38, -15.476], [-5.383, 9.89, -15.326], [2.652, 3.755, -15.166], [-7.479, 12.28, -15.088], [-11.158, 10.342, -15.004], [-7.639, 10.222, -15.0], [0.45, 4.343, -15.071], [-3.228, 2.48, -14.878], [-9.427, 8.06, -14.697], [-1.279, 2.005, -14.431], [-5.952, 8.081, -14.357], [-14.251, 14.056, -14.284], [-14.359, 10.717, -13.812], [-5.904, 4.449, -13.927], [-7.84, 5.973, -13.837], [-3.477, 6.429, -13.873], [-1.238, 5.416, -13.532], [-10.058, 11.477, -13.149], [-3.679, 3.671, -13.097], [-12.415, 12.136, -13.002], [-7.791, 12.236, -12.972], [3.532, 3.78, -13.043], [-7.844, 8.356, -12.781], [0.787, 3.7, -12.623], [-4.604, 8.029, -12.317], [-12.039, 10.174, -11.448], [-7.997, 10.31, -11.349], [-12.08, 13.982, -11.429], [-3.966, 5.743, -11.414], [0.003, 1.662, -11.486], [0.03, 5.868, -11.381], [-8.008, 6.173, -11.26], [-10.045, 10.128, -9.944], [-10.049, 14.08, -9.978], [-14.07, 13.914, -9.958], [-1.995, 5.955, -9.938], [-5.964, 5.962, -9.921], [-1.903, 1.948, -9.954], [-6.035, 10.122, -9.862], [-5.995, 8.027, -8.539], [-10.024, 12.096, -8.514], [1.982, 3.936, -8.56], [-10.024, 8.12, -8.494], [-1.991, 7.967, -8.513], [-1.998, 3.952, -8.527], [-14.041, 11.994, -8.478], [-8.0, 8.043, -7.095], [-8.023, 12.068, -7.082], [-4.006, 8.02, -7.092], [-12.023, 12.041, -7.081], [3.976, 3.983, -7.101], [0.006, 3.978, -7.098], [-4.001, 3.972, -7.089], [-12.026, 10.041, -5.658], [-8.016, 6.024, -5.681], [-8.012, 10.044, -5.676], [0.0, 5.985, -5.672], [-4.008, 6.001, -5.684], [-12.035, 14.033, -5.661], [-0.006, 1.982, -5.676], [-6.015, 10.024, -4.253], [-2.005, 6.015, -4.253], [-6.015, 6.015, -4.253], [-14.034, 14.034, -4.253], [-2.005, 2.005, -4.253], [-10.024, 10.024, -4.253], [-10.024, 14.034, -4.253], [-10.024, 8.019, -2.835], [-2.005, 8.019, -2.835], [-6.015, 8.019, -2.835], [2.005, 4.01, -2.835], [-2.005, 4.01, -2.835], [-10.024, 12.029, -2.835], [-14.034, 12.029, -2.835], [-4.01, 8.019, -1.418], [0.0, 4.01, -1.418], [-4.01, 4.01, -1.418], [-12.029, 12.029, -1.418], [0.0, 0.0, -1.418], [-8.019, 8.019, -1.418], [-8.019, 12.029, -1.418], [-8.019, 6.015, 0.0], [0.0, 6.015, 0.0], [-4.01, 6.015, 0.0], [-12.029, 14.034, 0.0], [0.0, 2.005, 0.0], [-8.019, 10.024, 0.0], [-12.029, 10.024, 0.0], [-2.005, 6.015, 1.418], [2.005, 2.005, 1.418], [-2.005, 2.005, 1.418], [-10.024, 10.024, 1.418], [-10.024, 14.034, 1.418], [-6.015, 6.015, 1.418], [-6.015, 10.024, 1.418], [-2.005, 8.019, 2.835], [2.005, 4.01, 2.835], [-2.005, 4.01, 2.835], [-10.024, 12.029, 2.835], [-14.034, 12.029, 2.835], [-6.015, 8.019, 2.835], [-10.024, 8.019, 2.835], [0.0, 4.01, 4.253], [-12.029, 12.029, 4.253], [0.0, 0.0, 4.253], [-8.019, 8.019, 4.253], [-8.019, 12.029, 4.253], [-4.01, 4.01, 4.253], [-4.01, 8.019, 4.253], [-0.027, 6.03, 5.646], [-11.989, 14.051, 5.736], [0.004, 2.043, 5.684], [-8.047, 9.998, 5.671], [-12.077, 10.003, 5.696], [-4.011, 6.014, 5.637], [-7.98, 5.984, 5.688], [-6.014, 9.898, 7.041], [2.015, 2.199, 7.097], [-2.041, 2.131, 7.043], [-10.076, 9.907, 7.079], [-2.035, 6.072, 7.067], [-5.947, 5.898, 7.124], [-10.003, 14.027, 7.241], [-9.997, 7.859, 8.484], [-5.966, 7.91, 8.486], [-13.995, 12.227, 8.583], [-2.25, 4.119, 8.47], [2.119, 4.256, 8.562], [-10.133, 11.847, 8.602], [-1.987, 7.94, 8.638], [-0.144, 4.29, 9.624], [-8.166, 10.942, 9.799], [-7.894, 7.666, 9.941], [-4.044, 8.121, 9.994], [0.103, 1.045, 10.069], [-12.248, 12.666, 10.312], [-10.519, 14.683, 10.548], [-0.534, 7.335, 10.64], [-8.39, 13.401, 11.043], [1.579, 5.696, 10.906], [-10.278, 8.046, 10.987], [-10.485, 11.002, 11.07], [-2.391, 4.646, 10.99], [0.106, 3.073, 11.705], [-4.361, 9.926, 11.722], [-7.805, 9.448, 11.725], [3.229, 3.548, 11.937], [-5.888, 7.382, 12.081], [-14.191, 13.071, 12.217], [-3.078, 7.292, 12.177], [-6.507, 5.409, 12.399], [-10.808, 15.153, 12.584], [-11.385, 13.106, 12.627], [-1.106, 1.607, 12.614], [-8.931, 7.896, 12.63], [-4.628, 4.729, 12.748], [-0.571, 5.813, 12.775], [-8.653, 11.8, 13.051], [-12.829, 10.697, 13.068], [-2.597, 5.408, 13.104], [-10.321, 9.364, 13.454], [-2.221, 3.29, 13.458], [-10.661, 11.453, 13.696], [-6.156, 10.586, 13.723], [2.19, 2.475, 13.869], [-5.542, 8.585, 13.855], [1.613, 4.506, 13.854], [-7.635, 8.15, 14.236], [-3.414, 9.226, 14.266], [0.16, 2.038, 14.308], [-11.722, 15.215, 14.441], [0.292, 6.319, 14.754], [-7.701, 12.498, 14.942], [-4.945, 6.776, 14.769], [-13.176, 12.801, 14.933], [-1.982, 6.804, 14.887], [-9.95, 12.999, 15.141], [-3.662, 4.44, 15.404], [-11.527, 10.638, 15.518], [-0.649, 4.518, 15.595], [-8.49, 10.566, 15.557], [-5.797, 4.983, 15.733], [-14.122, 11.142, 15.889], [-5.746, 9.187, 16.103], [1.968, 3.096, 16.286], [-2.117, 2.022, 16.175], [-9.961, 8.087, 16.093], [-7.231, 6.765, 16.598], [0.486, 0.729, 16.692], [-0.131, 2.829, 16.733], [-7.855, 8.833, 16.585], [-2.705, 5.924, 16.846], [-10.772, 12.06, 17.094], [-11.438, 14.08, 17.135], [-3.188, 8.04, 17.002], [-0.693, 6.712, 17.435], [-8.562, 12.719, 17.451], [-12.96, 11.786, 17.557], [-4.767, 5.701, 17.504], [3.074, 3.771, 17.952], [-4.567, 9.765, 17.853], [-2.183, 4.209, 17.962], [-10.072, 10.262, 17.911], [0.791, 4.45, 18.358], [-7.106, 10.334, 18.183], [-0.802, 1.95, 18.652], [-8.68, 7.933, 18.53], [-13.861, 14.153, 19.05], [-5.558, 8.089, 18.69], [-3.257, 2.605, 19.0], [-10.977, 8.486, 18.789]]}, "structure_relaxed_in_r2scan": {"lattice_angstrom": [[4.01, 4.01, 0.0], [-16.039, 12.029, 0.0], [-4.577, 3.444, 36.41]], "species": ["Pd", "Pd", "Pd", "Pd", "Pd", "B", "B", "Pd", "B", "B", "Pd", "Pd", "Pd", "Pd", "Pd", "Pd", "Pd", "B", "B", "B", "Pd", "Pd", "Pd", "B", "Pd", "Pd", "Pd", "Pd", "Ga", "Ga", "Pd", "Pd", "Ga", "Ga", "Pd", "Pd", "Pd", "Pd", "Ga", "Ga", "Ga", "As", "As", "As", "As", "As", "As", "As", "Ga", "Ga", "Ga", "Ga", "Ga", "Ga", "Ga", "As", "As", "As", "As", "As", "As", "As", "Ga", "Ga", "Ga", "Ga", "Ga", "Ga", "Ga", "As", "As", "As", "As", "As", "As", "As", "Ga", "Ga", "Ga", "Ga", "Ga", "Ga", "Ga", "As", "As", "As", "As", "As", "As", "As", "Ga", "Ga", "Ga", "Ga", "Ga", "Ga", "Ga", "As", "As", "As", "As", "As", "As", "As", "Ga", "Ga", "Ga", "Ga", "Ga", "Ga", "Ga", "As", "As", "As", "As", "As", "As", "As", "Ga", "Ga", "Ga", "Ga", "Ga", "Ga", "Ga", "As", "As", "As", "As", "As", "As", "As", "Ga", "Ga", "Ga", "Ga", "Ga", "Ga", "Ga", "As", "As", "As", "As", "As", "As", "As", "Ga", "Ga", "Ga", "Ga", "Ga", "Ga", "Pd", "Ga", "Ga", "Pd", "Pd", "Pd", "Pd", "Pd", "Pd", "Pd", "Pd", "Pd", "Pd", "Pd", "B", "B", "Pd", "B", "B", "Pd", "Pd", "Pd", "Pd", "B", "Pd", "Pd", "B", "Pd", "B", "B", "Pd", "Pd", "Pd", "Pd", "Pd", "B", "B", "Pd", "Pd", "Pd", "Pd", "Pd", "Pd", "Pd", "Pd", "B", "B", "Pd", "Pd", "Pd", "Pd", "Pd", "Pd", "B", "B", "B", "B", "Pd", "Pd", "Pd", "Pd", "Pd", "Pd", "B", "B", "Pd", "Pd", "Pd", "Pd", "Pd", "Pd", "Pd", "Pd", "B", "B"], "cartesian_positions_angstrom": [[-6.347, 9.038, -17.067], [1.711, 2.896, -16.973], [-10.827, 8.254, -17.043], [-2.545, 2.16, -17.049], [-8.098, 6.869, -16.54], [-8.462, 8.927, -16.624], [-0.401, 2.836, -16.642], [-0.149, 0.706, -16.655], [-11.504, 12.054, -16.344], [-3.341, 6.111, -16.334], [-3.648, 8.191, -16.061], [-11.707, 14.242, -15.734], [-13.556, 12.163, -15.864], [-5.412, 5.936, -15.931], [-1.03, 6.911, -15.748], [-9.73, 12.417, -15.152], [-2.428, 4.409, -15.455], [-5.392, 9.787, -15.349], [2.718, 3.652, -15.185], [-7.572, 12.283, -15.131], [-11.657, 10.325, -15.032], [-7.557, 10.271, -14.996], [0.593, 4.382, -15.022], [-3.157, 2.503, -14.825], [-9.504, 8.348, -14.647], [-1.123, 2.084, -14.557], [-6.012, 8.064, -14.318], [-14.185, 14.107, -14.052], [-13.999, 10.684, -13.895], [-6.0, 4.516, -13.993], [-7.963, 6.068, -13.838], [-3.548, 6.408, -13.875], [-1.226, 5.574, -13.594], [-9.809, 10.614, -13.396], [-3.788, 3.658, -13.088], [-12.037, 12.105, -12.991], [-7.925, 12.274, -12.97], [3.893, 3.795, -13.257], [-7.844, 8.377, -12.697], [0.345, 3.603, -12.658], [-4.587, 8.06, -12.328], [-12.014, 10.209, -11.369], [-7.997, 10.336, -11.261], [-12.057, 14.006, -11.488], [-3.967, 5.765, -11.402], [0.026, 1.544, -11.435], [0.028, 5.812, -11.35], [-8.021, 6.17, -11.221], [-10.039, 10.132, -9.888], [-10.07, 14.099, -9.988], [-14.015, 13.956, -9.985], [-1.989, 5.954, -9.936], [-5.947, 5.986, -9.929], [-1.918, 1.916, -9.956], [-6.034, 10.141, -9.815], [-5.998, 8.034, -8.52], [-10.022, 12.125, -8.489], [1.983, 3.935, -8.536], [-10.017, 8.128, -8.446], [-1.992, 7.98, -8.52], [-1.992, 3.941, -8.533], [-14.031, 12.026, -8.488], [-7.991, 8.042, -7.071], [-8.029, 12.075, -7.063], [-3.997, 8.019, -7.092], [-12.027, 12.05, -7.081], [3.992, 3.996, -7.102], [-0.0, 3.976, -7.092], [-3.998, 3.97, -7.102], [-12.026, 10.054, -5.652], [-8.015, 6.018, -5.675], [-8.013, 10.049, -5.666], [-0.001, 5.989, -5.675], [-4.006, 5.997, -5.688], [-12.032, 14.042, -5.662], [-0.006, 1.985, -5.67], [-6.015, 10.024, -4.253], [-2.005, 6.015, -4.253], [-6.015, 6.015, -4.253], [-14.034, 14.034, -4.253], [-2.005, 2.005, -4.253], [-10.024, 10.024, -4.253], [-10.024, 14.034, -4.253], [-10.024, 8.019, -2.835], [-2.005, 8.019, -2.835], [-6.015, 8.019, -2.835], [2.005, 4.01, -2.835], [-2.005, 4.01, -2.835], [-10.024, 12.029, -2.835], [-14.034, 12.029, -2.835], [-4.01, 8.019, -1.418], [0.0, 4.01, -1.418], [-4.01, 4.01, -1.418], [-12.029, 12.029, -1.418], [0.0, 0.0, -1.418], [-8.019, 8.019, -1.418], [-8.019, 12.029, -1.418], [-8.019, 6.015, 0.0], [0.0, 6.015, 0.0], [-4.01, 6.015, 0.0], [-12.029, 14.034, 0.0], [0.0, 2.005, 0.0], [-8.019, 10.024, 0.0], [-12.029, 10.024, 0.0], [-2.005, 6.015, 1.418], [2.005, 2.005, 1.418], [-2.005, 2.005, 1.418], [-10.024, 10.024, 1.418], [-10.024, 14.034, 1.418], [-6.015, 6.015, 1.418], [-6.015, 10.024, 1.418], [-2.005, 8.019, 2.835], [2.005, 4.01, 2.835], [-2.005, 4.01, 2.835], [-10.024, 12.029, 2.835], [-14.034, 12.029, 2.835], [-6.015, 8.019, 2.835], [-10.024, 8.019, 2.835], [0.0, 4.01, 4.253], [-12.029, 12.029, 4.253], [0.0, 0.0, 4.253], [-8.019, 8.019, 4.253], [-8.019, 12.029, 4.253], [-4.01, 4.01, 4.253], [-4.01, 8.019, 4.253], [-0.018, 6.027, 5.646], [-11.987, 14.054, 5.716], [0.003, 2.039, 5.674], [-8.048, 10.002, 5.663], [-12.076, 10.008, 5.678], [-4.007, 6.016, 5.636], [-7.984, 5.986, 5.676], [-6.015, 9.899, 7.03], [2.02, 2.169, 7.084], [-2.03, 2.121, 7.057], [-10.08, 9.932, 7.07], [-2.028, 6.071, 7.068], [-5.956, 5.88, 7.11], [-10.006, 14.034, 7.222], [-9.974, 7.87, 8.45], [-5.965, 7.908, 8.458], [-13.982, 12.216, 8.581], [-2.25, 4.114, 8.459], [2.128, 4.227, 8.561], [-10.164, 11.875, 8.548], [-2.003, 7.939, 8.63], [-0.147, 4.241, 9.613], [-8.149, 11.041, 9.762], [-7.857, 7.696, 9.951], [-4.062, 8.1, 10.001], [0.139, 0.983, 10.048], [-12.317, 12.735, 10.379], [-10.41, 14.586, 10.609], [-0.584, 7.306, 10.643], [-8.208, 13.436, 11.179], [1.592, 5.654, 10.892], [-10.199, 7.981, 10.974], [-10.414, 11.161, 11.007], [-2.448, 4.662, 10.955], [0.109, 3.033, 11.691], [-4.339, 9.928, 11.717], [-7.784, 9.491, 11.717], [3.244, 3.482, 11.847], [-5.863, 7.406, 12.095], [-14.217, 13.06, 12.264], [-3.064, 7.295, 12.181], [-6.502, 5.425, 12.38], [-10.852, 15.116, 12.586], [-11.434, 13.075, 12.732], [-1.087, 1.576, 12.598], [-8.902, 7.944, 12.642], [-4.631, 4.747, 12.73], [-0.571, 5.787, 12.77], [-8.658, 11.789, 13.114], [-12.907, 10.701, 13.143], [-2.596, 5.399, 13.058], [-10.342, 9.405, 13.38], [-2.241, 3.277, 13.389], [-10.658, 11.464, 13.783], [-6.092, 10.632, 13.761], [2.181, 2.444, 14.003], [-5.541, 8.618, 13.881], [1.652, 4.454, 13.809], [-7.623, 8.205, 14.252], [-3.398, 9.267, 14.273], [0.121, 2.055, 14.316], [-11.749, 15.263, 14.444], [0.29, 6.312, 14.702], [-7.632, 12.458, 14.9], [-4.949, 6.808, 14.772], [-13.18, 12.794, 15.021], [-2.01, 6.792, 14.879], [-9.947, 12.967, 15.248], [-3.686, 4.427, 15.348], [-11.532, 10.578, 15.523], [-0.654, 4.488, 15.463], [-8.456, 10.562, 15.602], [-5.786, 4.962, 15.712], [-14.194, 11.141, 15.926], [-5.724, 9.171, 16.13], [1.9, 3.101, 16.305], [-2.165, 1.974, 16.123], [-9.966, 8.096, 16.134], [-7.266, 6.769, 16.612], [0.436, 0.753, 16.73], [-0.206, 2.876, 16.74], [-7.825, 8.826, 16.578], [-2.725, 5.965, 16.782], [-10.863, 12.064, 17.09], [-11.524, 14.091, 17.151], [-3.139, 8.04, 17.041], [-0.656, 6.689, 17.388], [-8.53, 12.756, 17.557], [-12.993, 11.726, 17.574], [-4.768, 5.744, 17.435], [2.992, 3.815, 17.983], [-4.651, 9.824, 17.891], [-2.192, 4.247, 17.808], [-10.056, 10.325, 17.915], [0.778, 4.453, 18.414], [-7.021, 10.347, 18.241], [-0.918, 2.021, 18.643], [-8.637, 8.022, 18.544], [-13.896, 14.108, 19.008], [-5.514, 8.042, 18.702], [-3.23, 2.629, 18.964], [-10.894, 8.491, 18.757]]}}, {"contact_face": "(110)", "contact_strains_percent": [3.5, -3.5], "area_angstrom2": 112.5, "formula": "As49B36Ga56Pd98", "electron_barrier_eV": 0.71, "hole_barrier_eV": 0.52, "interface_energy_J_per_m2": 0.72, "rough_electron_barriers_at_the_semiconductors_upper_and_lower_faces_from_the_field_in_its_middle_eV": [0.64, 0.77], "k_mesh": [6, 2, 1], "largest_force_eV_per_angstrom": 0.038, "relaxation_settled": true, "thickest_mixed_layer_angstrom": 1.7, "contact_atoms": 134, "contact_atoms_over_3.6_angstrom_from_the_semiconductors": 90, "structure_from_the_learned_potential": {"lattice_angstrom": [[4.01, 4.01, 0.0], [-16.039, 12.029, 0.0], [-5.366, 1.768, 36.113]], "species": ["Pd", "Pd", "Pd", "B", "B", "B", "Pd", "Pd", "Pd", "B", "B", "Pd", "Pd", "Pd", "B", "B", "B", "Pd", "Pd", "Pd", "Pd", "B", "Pd", "Pd", "Pd", "Pd", "Pd", "Pd", "Pd", "Pd", "Pd", "Pd", "Pd", "Ga", "Ga", "Pd", "Ga", "Ga", "Ga", "Ga", "Ga", "As", "As", "As", "As", "As", "As", "As", "Ga", "Ga", "Ga", "Ga", "Ga", "Ga", "Ga", "As", "As", "As", "As", "As", "As", "As", "Ga", "Ga", "Ga", "Ga", "Ga", "Ga", "Ga", "As", "As", "As", "As", "As", "As", "As", "Ga", "Ga", "Ga", "Ga", "Ga", "Ga", "Ga", "As", "As", "As", "As", "As", "As", "As", "Ga", "Ga", "Ga", "Ga", "Ga", "Ga", "Ga", "As", "As", "As", "As", "As", "As", "As", "Ga", "Ga", "Ga", "Ga", "Ga", "Ga", "Ga", "As", "As", "As", "As", "As", "As", "As", "Ga", "Ga", "Ga", "Ga", "Ga", "Ga", "Ga", "As", "As", "As", "As", "As", "As", "As", "Pd", "Ga", "Ga", "Ga", "Ga", "Ga", "Pd", "Pd", "Ga", "Pd", "Pd", "Pd", "Pd", "Ga", "Pd", "Pd", "B", "Pd", "Pd", "B", "Pd", "Pd", "B", "Pd", "Pd", "Pd", "B", "B", "B", "Pd", "Pd", "Pd", "Pd", "Pd", "B", "B", "B", "Pd", "Pd", "Pd", "Pd", "Pd", "Pd", "Pd", "Pd", "Pd", "Pd", "B", "B", "B", "Pd", "Pd", "Pd", "Pd", "Pd", "Pd", "B", "B", "B", "Pd", "Pd", "Pd", "Pd", "Pd", "Pd", "Pd", "Pd", "Pd", "B", "B", "B", "Pd", "Pd", "Pd", "Pd", "Pd", "Pd", "B", "B", "B", "Pd", "Pd", "Pd", "Pd", "Pd", "Pd", "Pd", "Pd", "Pd", "B", "B", "B", "Pd", "Pd", "Pd", "Pd", "Pd", "Pd", "B", "B", "B", "Pd", "Pd", "Pd", "Pd", "Pd", "Pd"], "cartesian_positions_angstrom": [[-12.293, 11.96, -14.23], [-6.771, 7.94, -13.94], [-1.532, 4.092, -13.919], [-10.778, 10.259, -13.891], [-5.471, 6.104, -13.813], [-0.022, 2.121, -13.701], [4.006, 3.955, -13.731], [-1.485, 7.94, -13.661], [-6.824, 12.01, -13.721], [0.409, 4.734, -13.206], [-4.813, 8.499, -13.166], [-8.645, 9.715, -13.121], [-13.942, 13.728, -13.081], [-3.456, 5.831, -13.004], [-14.02, 11.472, -13.03], [-8.689, 7.504, -12.925], [-3.473, 3.638, -12.901], [-1.812, 1.551, -12.518], [-7.208, 5.645, -12.467], [-12.456, 9.796, -12.506], [-10.306, 11.718, -12.37], [-8.198, 11.658, -12.094], [-5.989, 9.98, -12.046], [-11.3, 14.147, -11.842], [-0.407, 6.085, -11.77], [0.307, 3.284, -11.781], [-4.907, 7.516, -11.347], [-2.322, 4.067, -11.141], [-13.152, 12.042, -11.041], [-7.863, 7.915, -11.051], [-4.988, 4.664, -10.994], [-10.592, 8.446, -10.896], [0.239, 0.679, -10.886], [2.54, 2.606, -10.683], [-2.667, 6.515, -10.602], [-8.649, 10.548, -10.388], [-11.223, 10.708, -10.296], [-6.657, 6.064, -9.924], [-1.679, 1.978, -9.935], [-10.186, 14.085, -9.712], [-6.26, 9.998, -9.632], [-2.057, 7.976, -8.636], [2.027, 3.946, -8.619], [-2.003, 4.113, -8.638], [-14.042, 12.238, -8.57], [-9.979, 8.126, -8.483], [-9.982, 12.013, -8.484], [-6.0, 7.936, -8.422], [-3.984, 3.941, -7.198], [-0.022, 3.987, -7.18], [3.986, 4.027, -7.126], [-12.064, 12.063, -7.075], [-3.963, 7.968, -7.044], [-7.962, 12.045, -7.045], [-8.006, 8.028, -7.018], [-12.037, 10.047, -5.662], [-8.023, 5.992, -5.661], [-8.015, 10.038, -5.642], [0.002, 5.985, -5.716], [-4.007, 5.938, -5.696], [-12.018, 14.065, -5.672], [-0.003, 2.014, -5.697], [-6.015, 10.024, -4.253], [-2.005, 6.015, -4.253], [-6.015, 6.015, -4.253], [-14.034, 14.034, -4.253], [-2.005, 2.005, -4.253], [-10.024, 10.024, -4.253], [-10.024, 14.034, -4.253], [-10.024, 8.019, -2.835], [-2.005, 8.019, -2.835], [-6.015, 8.019, -2.835], [2.005, 4.01, -2.835], [-2.005, 4.01, -2.835], [-10.024, 12.029, -2.835], [-14.034, 12.029, -2.835], [-4.01, 8.019, -1.418], [0.0, 4.01, -1.418], [-4.01, 4.01, -1.418], [-12.029, 12.029, -1.418], [0.0, 0.0, -1.418], [-8.019, 8.019, -1.418], [-8.019, 12.029, -1.418], [-8.019, 6.015, 0.0], [0.0, 6.015, 0.0], [-4.01, 6.015, 0.0], [-12.029, 14.034, 0.0], [0.0, 2.005, 0.0], [-8.019, 10.024, 0.0], [-12.029, 10.024, 0.0], [-2.005, 6.015, 1.418], [2.005, 2.005, 1.418], [-2.005, 2.005, 1.418], [-10.024, 10.024, 1.418], [-10.024, 14.034, 1.418], [-6.015, 6.015, 1.418], [-6.015, 10.024, 1.418], [-2.005, 8.019, 2.835], [2.005, 4.01, 2.835], [-2.005, 4.01, 2.835], [-10.024, 12.029, 2.835], [-14.034, 12.029, 2.835], [-6.015, 8.019, 2.835], [-10.024, 8.019, 2.835], [0.0, 4.01, 4.253], [-12.029, 12.029, 4.253], [0.0, 0.0, 4.253], [-8.019, 8.019, 4.253], [-8.019, 12.029, 4.253], [-4.01, 4.01, 4.253], [-4.01, 8.019, 4.253], [-0.005, 6.016, 5.644], [-12.061, 14.027, 5.695], [-0.006, 2.003, 5.687], [-8.014, 10.019, 5.717], [-11.962, 10.021, 5.66], [-4.059, 6.028, 5.678], [-7.998, 6.018, 5.691], [-9.973, 13.883, 6.976], [-2.025, 6.14, 7.011], [-2.038, 2.101, 7.053], [-14.072, 13.957, 7.122], [-5.974, 9.932, 7.111], [-10.008, 10.01, 7.172], [-6.035, 6.06, 7.18], [-2.027, 4.148, 8.358], [-14.016, 11.802, 8.492], [-10.06, 7.944, 8.554], [-2.074, 8.031, 8.578], [-9.948, 12.068, 8.663], [-5.934, 8.019, 8.682], [2.005, 4.697, 9.107], [1.986, 2.231, 9.543], [-3.935, 3.819, 9.826], [-0.197, 3.725, 9.886], [-12.086, 12.303, 9.939], [-8.06, 8.182, 10.005], [-11.739, 15.258, 10.104], [-4.002, 7.395, 10.137], [-10.051, 9.97, 10.389], [-7.808, 11.978, 10.395], [-9.41, 13.918, 10.891], [-0.451, 1.432, 10.959], [0.747, 5.826, 11.07], [-4.695, 9.884, 11.107], [-6.303, 4.876, 11.257], [-6.34, 7.365, 11.698], [-7.576, 9.955, 11.875], [-4.358, 6.261, 11.967], [-2.168, 6.382, 11.969], [-12.741, 14.056, 12.031], [1.223, 2.05, 12.066], [-11.501, 11.584, 12.16], [-1.179, 3.845, 12.135], [-9.648, 10.256, 12.407], [-3.997, 4.193, 12.341], [-9.59, 8.063, 12.427], [-14.615, 11.935, 12.473], [-13.083, 10.358, 12.944], [-7.902, 6.376, 12.932], [-2.347, 2.269, 12.945], [-8.775, 12.15, 12.931], [1.618, 3.962, 12.978], [-3.974, 7.979, 13.165], [-0.243, 1.72, 13.684], [-5.738, 5.679, 13.757], [-12.328, 15.477, 13.736], [-6.996, 11.564, 13.963], [-1.703, 7.477, 13.798], [-10.896, 9.81, 14.016], [-0.215, 5.787, 13.912], [-5.633, 9.845, 14.025], [-10.84, 13.646, 14.002], [-2.094, 3.5, 14.694], [-12.829, 11.547, 14.706], [-7.432, 7.636, 14.55], [-3.023, 6.057, 14.809], [-13.69, 14.115, 14.781], [-8.365, 10.181, 14.862], [-5.344, 7.873, 14.968], [0.002, 3.847, 14.892], [-10.751, 11.839, 15.133], [-4.788, 3.862, 15.683], [-15.509, 11.83, 15.662], [-10.091, 7.874, 15.834], [-3.505, 8.744, 15.768], [1.804, 4.737, 15.673], [-8.87, 12.731, 15.764], [-3.083, 4.953, 16.617], [-13.831, 12.933, 16.565], [-8.382, 8.944, 16.612], [-5.23, 6.499, 16.56], [0.071, 2.452, 16.48], [-10.604, 10.523, 16.75], [-6.247, 9.078, 16.705], [-0.921, 5.062, 16.703], [-11.666, 13.117, 16.703], [-7.99, 6.924, 17.372], [-2.738, 2.902, 17.322], [-13.416, 10.914, 17.376], [-6.587, 5.162, 17.693], [-1.31, 1.124, 17.614], [-11.977, 9.119, 17.694], [-2.597, 6.886, 17.748], [2.625, 2.859, 17.683], [-7.941, 10.868, 17.745], [-4.451, 4.656, 18.381], [-15.214, 12.627, 18.332], [-9.769, 8.609, 18.453], [-0.499, 6.366, 18.425], [-11.216, 14.415, 18.442], [-5.783, 10.377, 18.452], [0.948, 4.629, 18.799], [-9.783, 12.555, 18.716], [-4.392, 8.588, 18.741], [-0.858, 2.461, 19.285], [-11.572, 10.366, 19.44], [-6.18, 6.398, 19.439], [-1.859, 5.026, 19.58], [-12.524, 12.964, 19.44], [-7.147, 8.98, 19.528], [-4.012, 6.582, 19.498], [1.261, 2.6, 19.456], [-9.419, 10.592, 19.451], [0.373, 6.83, 20.34], [-10.27, 14.673, 20.37], [-4.939, 10.73, 20.436], [-2.358, 7.67, 20.496], [3.051, 3.547, 20.336], [-7.706, 11.609, 20.407], [-1.857, 3.773, 21.281], [-12.603, 11.761, 21.18], [-7.329, 7.855, 21.288], [-4.114, 5.408, 21.313], [-14.731, 13.313, 21.095], [-9.435, 9.37, 21.216], [-5.048, 8.01, 21.47], [0.292, 3.796, 21.483], [-10.41, 11.943, 21.467]]}, "structure_relaxed_in_r2scan": {"lattice_angstrom": [[4.01, 4.01, 0.0], [-16.039, 12.029, 0.0], [-5.405, 1.756, 36.131]], "species": ["Pd", "Pd", "Pd", "B", "B", "B", "Pd", "Pd", "Pd", "B", "B", "Pd", "Pd", "Pd", "B", "B", "B", "Pd", "Pd", "Pd", "Pd", "B", "Pd", "Pd", "Pd", "Pd", "Pd", "Pd", "Pd", "Pd", "Pd", "Pd", "Pd", "Ga", "Ga", "Pd", "Ga", "Ga", "Ga", "Ga", "Ga", "As", "As", "As", "As", "As", "As", "As", "Ga", "Ga", "Ga", "Ga", "Ga", "Ga", "Ga", "As", "As", "As", "As", "As", "As", "As", "Ga", "Ga", "Ga", "Ga", "Ga", "Ga", "Ga", "As", "As", "As", "As", "As", "As", "As", "Ga", "Ga", "Ga", "Ga", "Ga", "Ga", "Ga", "As", "As", "As", "As", "As", "As", "As", "Ga", "Ga", "Ga", "Ga", "Ga", "Ga", "Ga", "As", "As", "As", "As", "As", "As", "As", "Ga", "Ga", "Ga", "Ga", "Ga", "Ga", "Ga", "As", "As", "As", "As", "As", "As", "As", "Ga", "Ga", "Ga", "Ga", "Ga", "Ga", "Ga", "As", "As", "As", "As", "As", "As", "As", "Pd", "Ga", "Ga", "Ga", "Ga", "Ga", "Pd", "Pd", "Ga", "Pd", "Pd", "Pd", "Pd", "Ga", "Pd", "Pd", "B", "Pd", "Pd", "B", "Pd", "Pd", "B", "Pd", "Pd", "Pd", "B", "B", "B", "Pd", "Pd", "Pd", "Pd", "Pd", "B", "B", "B", "Pd", "Pd", "Pd", "Pd", "Pd", "Pd", "Pd", "Pd", "Pd", "Pd", "B", "B", "B", "Pd", "Pd", "Pd", "Pd", "Pd", "Pd", "B", "B", "B", "Pd", "Pd", "Pd", "Pd", "Pd", "Pd", "Pd", "Pd", "Pd", "B", "B", "B", "Pd", "Pd", "Pd", "Pd", "Pd", "Pd", "B", "B", "B", "Pd", "Pd", "Pd", "Pd", "Pd", "Pd", "Pd", "Pd", "Pd", "B", "B", "B", "Pd", "Pd", "Pd", "Pd", "Pd", "Pd", "B", "B", "B", "Pd", "Pd", "Pd", "Pd", "Pd", "Pd"], "cartesian_positions_angstrom": [[-12.299, 11.931, -14.28], [-6.771, 7.97, -13.97], [-1.441, 4.127, -14.008], [-10.737, 10.269, -13.895], [-5.429, 6.114, -13.708], [0.076, 2.124, -13.743], [4.045, 3.943, -13.726], [-1.439, 7.889, -13.591], [-6.79, 12.025, -13.703], [0.404, 4.86, -13.22], [-4.836, 8.651, -13.235], [-8.624, 9.746, -13.171], [-13.903, 13.711, -13.103], [-3.395, 5.727, -13.067], [-13.991, 11.446, -13.012], [-8.663, 7.518, -12.877], [-3.336, 3.55, -12.89], [-1.766, 1.649, -12.602], [-7.182, 5.652, -12.439], [-12.38, 9.839, -12.498], [-10.261, 11.785, -12.434], [-8.166, 11.716, -12.095], [-5.974, 10.002, -12.004], [-11.339, 14.137, -11.788], [-0.253, 6.092, -11.597], [0.353, 3.343, -11.864], [-4.97, 7.401, -11.617], [-2.237, 4.136, -11.135], [-13.228, 11.98, -11.011], [-7.814, 7.943, -11.04], [-4.916, 4.645, -10.979], [-10.574, 8.45, -10.844], [0.216, 0.739, -10.965], [2.461, 2.518, -10.631], [-2.661, 6.626, -10.724], [-8.635, 10.536, -10.468], [-11.174, 10.773, -10.347], [-6.564, 6.079, -9.904], [-1.856, 1.921, -9.993], [-10.253, 14.128, -9.625], [-6.289, 10.031, -9.573], [-2.088, 7.973, -8.626], [2.019, 3.925, -8.609], [-1.987, 4.06, -8.638], [-14.027, 12.305, -8.51], [-10.006, 8.155, -8.433], [-9.999, 12.023, -8.46], [-6.056, 7.954, -8.385], [-4.0, 3.952, -7.227], [-0.029, 3.979, -7.174], [3.986, 4.022, -7.121], [-12.052, 12.045, -7.051], [-3.977, 7.965, -7.047], [-7.993, 12.041, -7.031], [-8.039, 8.021, -6.994], [-12.038, 10.038, -5.643], [-8.032, 5.98, -5.653], [-8.021, 10.036, -5.628], [0.001, 5.994, -5.718], [-4.013, 5.933, -5.695], [-12.02, 14.061, -5.661], [-0.007, 2.008, -5.684], [-6.015, 10.024, -4.253], [-2.005, 6.015, -4.253], [-6.015, 6.015, -4.253], [-14.034, 14.034, -4.253], [-2.005, 2.005, -4.253], [-10.024, 10.024, -4.253], [-10.024, 14.034, -4.253], [-10.024, 8.019, -2.835], [-2.005, 8.019, -2.835], [-6.015, 8.019, -2.835], [2.005, 4.01, -2.835], [-2.005, 4.01, -2.835], [-10.024, 12.029, -2.835], [-14.034, 12.029, -2.835], [-4.01, 8.019, -1.418], [0.0, 4.01, -1.418], [-4.01, 4.01, -1.418], [-12.029, 12.029, -1.418], [0.0, 0.0, -1.418], [-8.019, 8.019, -1.418], [-8.019, 12.029, -1.418], [-8.019, 6.015, 0.0], [0.0, 6.015, 0.0], [-4.01, 6.015, 0.0], [-12.029, 14.034, 0.0], [0.0, 2.005, 0.0], [-8.019, 10.024, 0.0], [-12.029, 10.024, 0.0], [-2.005, 6.015, 1.418], [2.005, 2.005, 1.418], [-2.005, 2.005, 1.418], [-10.024, 10.024, 1.418], [-10.024, 14.034, 1.418], [-6.015, 6.015, 1.418], [-6.015, 10.024, 1.418], [-2.005, 8.019, 2.835], [2.005, 4.01, 2.835], [-2.005, 4.01, 2.835], [-10.024, 12.029, 2.835], [-14.034, 12.029, 2.835], [-6.015, 8.019, 2.835], [-10.024, 8.019, 2.835], [0.0, 4.01, 4.253], [-12.029, 12.029, 4.253], [0.0, 0.0, 4.253], [-8.019, 8.019, 4.253], [-8.019, 12.029, 4.253], [-4.01, 4.01, 4.253], [-4.01, 8.019, 4.253], [-0.008, 6.016, 5.638], [-12.06, 14.023, 5.679], [-0.009, 2.001, 5.673], [-8.023, 10.015, 5.706], [-11.981, 10.018, 5.639], [-4.077, 6.03, 5.667], [-8.014, 6.016, 5.692], [-9.984, 13.875, 6.96], [-2.039, 6.135, 6.989], [-2.036, 2.069, 7.044], [-14.07, 13.937, 7.097], [-6.001, 9.912, 7.121], [-10.031, 9.992, 7.146], [-6.048, 6.054, 7.188], [-2.007, 4.127, 8.298], [-14.003, 11.784, 8.472], [-10.098, 7.948, 8.539], [-2.032, 8.012, 8.55], [-10.018, 12.046, 8.62], [-5.995, 8.014, 8.684], [2.012, 4.712, 9.1], [2.021, 2.265, 9.491], [-3.902, 3.787, 9.792], [-0.208, 3.781, 9.864], [-12.111, 12.332, 9.945], [-8.109, 8.125, 10.011], [-11.705, 15.261, 10.102], [-3.999, 7.374, 10.138], [-10.087, 9.901, 10.48], [-7.97, 11.958, 10.26], [-9.338, 14.036, 10.917], [-0.406, 1.466, 10.917], [0.761, 5.803, 11.106], [-4.682, 9.835, 11.156], [-6.281, 4.844, 11.223], [-6.349, 7.366, 11.713], [-7.505, 10.035, 11.867], [-4.374, 6.27, 11.957], [-2.159, 6.366, 11.997], [-12.758, 14.08, 12.041], [1.202, 2.032, 12.148], [-11.448, 11.652, 12.18], [-1.164, 3.828, 12.134], [-9.56, 10.275, 12.429], [-3.989, 4.219, 12.274], [-9.413, 8.068, 12.474], [-14.627, 11.96, 12.482], [-13.049, 10.409, 12.944], [-7.864, 6.413, 12.962], [-2.349, 2.272, 12.966], [-8.753, 12.188, 12.932], [1.564, 3.928, 13.068], [-3.981, 7.952, 13.2], [-0.316, 1.682, 13.688], [-5.733, 5.665, 13.746], [-12.336, 15.456, 13.748], [-6.946, 11.525, 13.848], [-1.711, 7.482, 13.795], [-10.85, 9.799, 13.968], [-0.202, 5.813, 13.926], [-5.581, 9.866, 14.071], [-10.812, 13.68, 14.017], [-2.087, 3.535, 14.692], [-12.781, 11.524, 14.734], [-7.371, 7.644, 14.616], [-3.016, 6.076, 14.875], [-13.685, 14.058, 14.793], [-8.345, 10.212, 14.886], [-5.312, 7.93, 15.006], [-0.002, 3.908, 14.911], [-10.716, 11.869, 15.103], [-4.787, 3.867, 15.692], [-15.51, 11.816, 15.665], [-10.096, 7.899, 15.792], [-3.472, 8.794, 15.788], [1.823, 4.75, 15.72], [-8.851, 12.781, 15.787], [-3.048, 4.908, 16.62], [-13.805, 12.903, 16.567], [-8.35, 8.915, 16.575], [-5.228, 6.554, 16.598], [0.073, 2.488, 16.456], [-10.604, 10.562, 16.726], [-6.235, 9.102, 16.742], [-0.909, 5.063, 16.725], [-11.647, 13.109, 16.729], [-7.999, 6.95, 17.389], [-2.735, 2.901, 17.337], [-13.422, 10.932, 17.421], [-6.555, 5.16, 17.699], [-1.295, 1.141, 17.641], [-11.957, 9.129, 17.724], [-2.556, 6.894, 17.777], [2.631, 2.843, 17.704], [-7.926, 10.879, 17.772], [-4.41, 4.695, 18.365], [-15.248, 12.649, 18.302], [-9.78, 8.644, 18.421], [-0.496, 6.362, 18.43], [-11.243, 14.416, 18.429], [-5.799, 10.396, 18.457], [0.966, 4.632, 18.822], [-9.76, 12.547, 18.733], [-4.369, 8.59, 18.731], [-0.857, 2.465, 19.303], [-11.552, 10.379, 19.442], [-6.176, 6.398, 19.416], [-1.831, 5.0, 19.601], [-12.537, 12.938, 19.449], [-7.151, 8.948, 19.533], [-4.025, 6.606, 19.518], [1.253, 2.614, 19.439], [-9.386, 10.6, 19.497], [0.346, 6.842, 20.335], [-10.296, 14.666, 20.34], [-4.96, 10.718, 20.399], [-2.343, 7.679, 20.496], [3.062, 3.539, 20.35], [-7.671, 11.602, 20.476], [-1.852, 3.748, 21.305], [-12.613, 11.72, 21.159], [-7.409, 7.897, 21.33], [-4.086, 5.439, 21.332], [-14.754, 13.328, 21.061], [-9.423, 9.367, 21.249], [-5.039, 8.046, 21.424], [0.278, 3.764, 21.533], [-10.418, 11.968, 21.469]]}}, {"contact_face": "(11-1)", "contact_strains_percent": [5.2, -4.9], "area_angstrom2": 96.5, "formula": "As48B29Ga55Pd81", "electron_barrier_eV": 0.68, "hole_barrier_eV": 0.55, "interface_energy_J_per_m2": 0.71, "k_mesh": [4, 2, 1], "largest_force_eV_per_angstrom": 0.086, "relaxation_settled": true, "thickest_mixed_layer_angstrom": 2.3, "contact_atoms": 110, "contact_atoms_over_3.6_angstrom_from_the_semiconductors": 60, "structure_from_the_learned_potential": {"lattice_angstrom": [[8.019, 0.0, 0.0], [0.0, 12.029, 0.0], [0.671, -1.872, 38.419]], "species": ["Pd", "Pd", "Pd", "Pd", "B", "B", "Pd", "Pd", "B", "B", "Pd", "Pd", "Pd", "Pd", "Pd", "Pd", "Ga", "Pd", "B", "Pd", "Pd", "Pd", "Pd", "Ga", "Ga", "Pd", "Ga", "Ga", "Pd", "Pd", "Ga", "As", "As", "As", "As", "As", "As", "Ga", "Ga", "Ga", "Ga", "Ga", "Ga", "As", "As", "As", "As", "As", "As", "Ga", "Ga", "Ga", "Ga", "Ga", "Ga", "As", "As", "As", "As", "As", "As", "Ga", "Ga", "Ga", "Ga", "Ga", "Ga", "As", "As", "As", "As", "As", "As", "Ga", "Ga", "Ga", "Ga", "Ga", "Ga", "As", "As", "As", "As", "As", "As", "Ga", "Ga", "Ga", "Ga", "Ga", "Ga", "As", "As", "As", "As", "As", "As", "Ga", "Ga", "Ga", "Ga", "Ga", "Ga", "As", "As", "As", "As", "As", "As", "Ga", "Ga", "Ga", "Ga", "Ga", "Ga", "As", "As", "As", "As", "As", "As", "Ga", "Ga", "Ga", "Ga", "Ga", "Pd", "Pd", "Pd", "Pd", "Ga", "Pd", "Pd", "Pd", "Pd", "Pd", "B", "Pd", "Pd", "B", "Pd", "Pd", "B", "B", "Ga", "Pd", "Pd", "Pd", "Pd", "Pd", "Pd", "B", "B", "Pd", "Pd", "B", "B", "Pd", "Pd", "Pd", "Pd", "B", "B", "Pd", "Pd", "B", "B", "Pd", "Pd", "Pd", "Pd", "Pd", "Pd", "Pd", "Pd", "Pd", "Pd", "Pd", "Pd", "B", "B", "Pd", "Pd", "B", "B", "Pd", "Pd", "Pd", "Pd", "B", "B", "Pd", "Pd", "B", "B", "Pd", "Pd", "Pd", "Pd", "Pd", "Pd", "Pd", "Pd", "Pd", "Pd", "Pd", "Pd", "B", "B", "Pd", "Pd", "B", "B"], "cartesian_positions_angstrom": [[4.342, 0.341, -16.552], [0.22, 6.31, -16.513], [2.206, 1.98, -16.211], [6.159, 7.945, -15.905], [0.205, 2.505, -15.884], [4.073, 8.438, -15.731], [3.999, 6.268, -15.788], [0.092, 0.305, -15.761], [2.377, -0.038, -15.723], [6.193, 5.848, -15.47], [0.5, 9.463, -15.424], [4.477, 3.259, -15.414], [5.998, 10.644, -15.088], [7.046, 3.949, -14.918], [3.182, 10.142, -14.889], [1.827, 4.627, -14.967], [5.928, 1.282, -14.661], [2.01, 7.485, -14.184], [3.073, 5.863, -13.914], [7.439, 6.522, -13.827], [3.339, 0.75, -13.871], [0.872, 2.175, -13.772], [4.648, 8.175, -13.465], [1.255, 11.247, -13.66], [7.148, 8.906, -13.437], [4.914, 5.268, -13.381], [3.203, 3.298, -13.224], [4.738, 10.935, -12.961], [7.12, 0.047, -12.809], [5.776, 2.742, -12.642], [7.97, 4.214, -12.608], [3.814, 1.561, -11.436], [7.891, 10.09, -11.396], [0.081, 6.294, -11.397], [7.996, 1.878, -11.376], [4.196, 6.554, -11.395], [4.079, 9.392, -11.209], [5.905, 1.995, -10.018], [2.109, 6.126, -10.042], [1.937, 9.94, -9.999], [1.961, 1.986, -9.893], [6.14, 6.116, -9.918], [6.032, 9.944, -9.8], [5.981, 4.027, -8.608], [2.031, 4.071, -8.61], [1.985, 11.966, -8.545], [5.962, 0.006, -8.535], [2.006, 8.015, -8.471], [6.098, 7.995, -8.364], [8.009, 4.007, -7.169], [4.012, 4.024, -7.121], [7.99, 12.017, -7.117], [3.983, 0.001, -7.089], [4.027, 8.028, -7.064], [0.054, 7.998, -6.987], [4.003, 2.018, -5.69], [4.005, 6.011, -5.672], [4.008, 10.033, -5.663], [8.022, 2.006, -5.712], [8.027, 5.964, -5.662], [8.024, 10.04, -5.654], [6.015, 10.024, -4.253], [6.015, 2.005, -4.253], [6.015, 6.015, -4.253], [2.005, 10.024, -4.253], [2.005, 2.005, -4.253], [2.005, 6.015, -4.253], [6.015, 0.0, -2.835], [6.015, 4.01, -2.835], [6.015, 8.019, -2.835], [2.005, 12.029, -2.835], [2.005, 4.01, -2.835], [2.005, 8.019, -2.835], [0.0, 8.019, -1.418], [0.0, 0.0, -1.418], [0.0, 4.01, -1.418], [4.01, 8.019, -1.418], [4.01, 0.0, -1.418], [4.01, 4.01, -1.418], [0.0, 10.024, 0.0], [0.0, 2.005, 0.0], [0.0, 6.015, 0.0], [4.01, 10.024, 0.0], [4.01, 2.005, 0.0], [4.01, 6.015, 0.0], [2.005, 6.015, 1.418], [2.005, 10.024, 1.418], [2.005, 2.005, 1.418], [6.015, 6.015, 1.418], [6.015, 10.024, 1.418], [6.015, 2.005, 1.418], [2.005, 8.019, 2.835], [2.005, 12.029, 2.835], [2.005, 4.01, 2.835], [6.015, 8.019, 2.835], [6.015, 12.029, 2.835], [6.015, 4.01, 2.835], [4.01, 4.01, 4.253], [4.01, 8.019, 4.253], [4.01, 0.0, 4.253], [8.019, 4.01, 4.253], [8.019, 8.019, 4.253], [8.019, 0.0, 4.253], [3.979, 6.032, 5.687], [4.056, 10.012, 5.698], [4.086, 1.997, 5.678], [7.957, 6.021, 5.681], [7.962, 10.021, 5.65], [8.035, 2.002, 5.683], [1.969, 10.115, 6.961], [2.064, 2.057, 7.024], [1.949, 6.182, 7.063], [5.955, 6.012, 7.133], [6.067, 1.941, 7.162], [6.043, 9.949, 7.21], [1.96, 4.105, 8.436], [2.155, 0.044, 8.47], [1.748, 8.229, 8.516], [5.974, 3.963, 8.571], [6.22, 11.951, 8.621], [5.971, 7.892, 8.711], [3.792, 8.811, 9.652], [4.102, 11.455, 9.864], [3.913, 4.648, 9.914], [7.99, 4.257, 9.958], [0.456, 11.584, 10.125], [2.626, 2.283, 10.204], [1.612, 6.395, 10.423], [4.579, 6.852, 10.857], [0.993, 9.073, 10.837], [7.235, 7.287, 10.845], [5.382, 2.791, 10.965], [0.054, 2.001, 11.116], [6.291, 11.96, 11.198], [4.267, 9.789, 11.918], [3.798, 0.626, 12.026], [3.438, 2.747, 12.041], [1.298, 4.193, 12.102], [6.666, 5.156, 12.079], [2.295, 6.078, 12.294], [1.403, 11.234, 12.429], [3.918, 4.778, 12.511], [6.764, 2.91, 12.567], [2.316, 9.266, 12.5], [7.064, 10.123, 12.601], [6.129, 7.793, 13.115], [2.018, 1.977, 13.459], [3.375, 7.467, 13.38], [7.347, 1.134, 13.59], [4.938, 2.542, 13.732], [0.754, 8.586, 13.693], [2.921, 0.032, 13.928], [7.152, 6.104, 13.951], [5.226, 11.525, 14.046], [1.317, 5.819, 14.22], [5.082, 9.394, 14.092], [1.27, 3.676, 14.398], [7.223, 3.957, 14.422], [3.014, 10.01, 14.466], [1.001, 11.698, 15.138], [5.153, 5.659, 14.848], [3.252, 6.398, 15.351], [6.867, 0.036, 15.417], [3.072, 4.01, 15.432], [6.972, 9.88, 15.373], [5.221, 3.6, 15.584], [1.093, 9.609, 15.661], [3.402, 1.027, 15.731], [7.338, 7.092, 15.783], [4.75, 8.31, 15.869], [0.809, 2.388, 15.996], [6.108, 1.773, 16.268], [2.016, 7.786, 16.243], [0.996, 5.084, 16.935], [5.055, 11.1, 16.878], [2.315, 10.516, 17.22], [6.282, 4.535, 17.175], [3.755, 5.863, 17.389], [7.712, 11.805, 17.479], [1.933, 3.252, 17.586], [5.905, 9.225, 17.517], [4.101, 2.918, 17.742], [8.101, 8.961, 17.746], [4.084, 0.679, 17.803], [8.077, 6.706, 17.844], [6.043, 7.214, 18.222], [2.025, 1.191, 18.183], [7.946, 2.883, 18.616], [3.974, 8.856, 18.596], [1.902, 9.37, 18.956], [5.886, 3.382, 18.956], [1.854, 7.157, 19.03], [5.857, 1.16, 19.047], [4.048, 6.857, 19.324], [8.086, 0.849, 19.264], [2.228, 4.308, 19.411], [6.236, 10.26, 19.409], [3.708, 11.549, 19.564], [7.674, 5.558, 19.652], [4.959, 5.008, 19.875], [0.983, 10.993, 19.889], [7.916, 8.288, 20.54], [3.918, 2.351, 20.534], [1.212, 1.824, 20.852], [5.216, 7.719, 20.943], [2.656, 9.018, 20.994], [6.617, 3.06, 21.047], [0.764, 6.447, 21.204], [4.845, 0.504, 21.066], [2.964, 6.173, 21.383], [7.054, 0.184, 21.306], [2.847, 3.856, 21.45], [7.05, 9.93, 21.405]]}, "structure_relaxed_in_r2scan": {"lattice_angstrom": [[8.019, 0.0, 0.0], [0.0, 12.029, 0.0], [0.659, -1.891, 38.419]], "species": ["Pd", "Pd", "Pd", "Pd", "B", "B", "Pd", "Pd", "B", "B", "Pd", "Pd", "Pd", "Pd", "Pd", "Pd", "Ga", "Pd", "B", "Pd", "Pd", "Pd", "Pd", "Ga", "Ga", "Pd", "Ga", "Ga", "Pd", "Pd", "Ga", "As", "As", "As", "As", "As", "As", "Ga", "Ga", "Ga", "Ga", "Ga", "Ga", "As", "As", "As", "As", "As", "As", "Ga", "Ga", "Ga", "Ga", "Ga", "Ga", "As", "As", "As", "As", "As", "As", "Ga", "Ga", "Ga", "Ga", "Ga", "Ga", "As", "As", "As", "As", "As", "As", "Ga", "Ga", "Ga", "Ga", "Ga", "Ga", "As", "As", "As", "As", "As", "As", "Ga", "Ga", "Ga", "Ga", "Ga", "Ga", "As", "As", "As", "As", "As", "As", "Ga", "Ga", "Ga", "Ga", "Ga", "Ga", "As", "As", "As", "As", "As", "As", "Ga", "Ga", "Ga", "Ga", "Ga", "Ga", "As", "As", "As", "As", "As", "As", "Ga", "Ga", "Ga", "Ga", "Ga", "Pd", "Pd", "Pd", "Pd", "Ga", "Pd", "Pd", "Pd", "Pd", "Pd", "B", "Pd", "Pd", "B", "Pd", "Pd", "B", "B", "Ga", "Pd", "Pd", "Pd", "Pd", "Pd", "Pd", "B", "B", "Pd", "Pd", "B", "B", "Pd", "Pd", "Pd", "Pd", "B", "B", "Pd", "Pd", "B", "B", "Pd", "Pd", "Pd", "Pd", "Pd", "Pd", "Pd", "Pd", "Pd", "Pd", "Pd", "Pd", "B", "B", "Pd", "Pd", "B", "B", "Pd", "Pd", "Pd", "Pd", "B", "B", "Pd", "Pd", "B", "B", "Pd", "Pd", "Pd", "Pd", "Pd", "Pd", "Pd", "Pd", "Pd", "Pd", "Pd", "Pd", "B", "B", "Pd", "Pd", "B", "B"], "cartesian_positions_angstrom": [[4.358, 0.355, -16.534], [0.2, 6.323, -16.498], [2.204, 1.972, -16.283], [6.147, 7.954, -15.883], [0.241, 2.546, -15.865], [4.064, 8.419, -15.726], [3.972, 6.271, -15.81], [0.109, 0.313, -15.792], [2.383, -0.046, -15.727], [6.179, 5.837, -15.466], [0.511, 9.481, -15.429], [4.476, 3.244, -15.428], [6.015, 10.654, -15.087], [7.046, 3.954, -14.908], [3.197, 10.146, -14.897], [1.824, 4.569, -15.042], [5.963, 1.28, -14.655], [1.998, 7.42, -14.243], [3.048, 5.77, -13.935], [7.431, 6.518, -13.816], [3.353, 0.751, -13.889], [0.886, 2.162, -13.766], [4.613, 8.146, -13.44], [1.26, 11.294, -13.703], [7.162, 8.908, -13.427], [4.924, 5.28, -13.411], [3.172, 3.338, -13.22], [4.748, 10.937, -12.967], [7.131, 0.027, -12.782], [5.721, 2.744, -12.65], [7.893, 4.188, -12.57], [3.778, 1.588, -11.449], [7.89, 10.077, -11.372], [0.104, 6.275, -11.393], [7.983, 1.902, -11.357], [4.225, 6.556, -11.389], [4.077, 9.402, -11.204], [5.878, 2.022, -10.033], [2.129, 6.135, -10.044], [1.929, 9.938, -10.002], [1.943, 2.007, -9.89], [6.156, 6.136, -9.912], [6.035, 9.956, -9.796], [5.985, 4.039, -8.594], [2.04, 4.084, -8.6], [1.986, 11.973, -8.546], [5.949, 0.025, -8.538], [2.007, 8.019, -8.462], [6.099, 8.008, -8.35], [8.018, 4.016, -7.176], [4.014, 4.026, -7.122], [7.989, 12.019, -7.129], [3.974, -0.003, -7.09], [4.023, 8.029, -7.062], [0.063, 8.007, -6.982], [4.002, 2.017, -5.687], [4.006, 6.01, -5.668], [4.01, 10.034, -5.656], [8.024, 2.013, -5.713], [8.026, 5.968, -5.656], [8.023, 10.047, -5.649], [6.015, 10.024, -4.253], [6.015, 2.005, -4.253], [6.015, 6.015, -4.253], [2.005, 10.024, -4.253], [2.005, 2.005, -4.253], [2.005, 6.015, -4.253], [6.015, 0.0, -2.835], [6.015, 4.01, -2.835], [6.015, 8.019, -2.835], [2.005, 12.029, -2.835], [2.005, 4.01, -2.835], [2.005, 8.019, -2.835], [0.0, 8.019, -1.418], [0.0, 0.0, -1.418], [0.0, 4.01, -1.418], [4.01, 8.019, -1.418], [4.01, 0.0, -1.418], [4.01, 4.01, -1.418], [0.0, 10.024, 0.0], [0.0, 2.005, 0.0], [0.0, 6.015, 0.0], [4.01, 10.024, 0.0], [4.01, 2.005, 0.0], [4.01, 6.015, 0.0], [2.005, 6.015, 1.418], [2.005, 10.024, 1.418], [2.005, 2.005, 1.418], [6.015, 6.015, 1.418], [6.015, 10.024, 1.418], [6.015, 2.005, 1.418], [2.005, 8.019, 2.835], [2.005, 12.029, 2.835], [2.005, 4.01, 2.835], [6.015, 8.019, 2.835], [6.015, 12.029, 2.835], [6.015, 4.01, 2.835], [4.01, 4.01, 4.253], [4.01, 8.019, 4.253], [4.01, 0.0, 4.253], [8.019, 4.01, 4.253], [8.019, 8.019, 4.253], [8.019, 0.0, 4.253], [3.973, 6.029, 5.681], [4.054, 10.015, 5.692], [4.081, 1.996, 5.676], [7.97, 6.019, 5.674], [7.952, 10.022, 5.648], [8.025, 1.998, 5.678], [1.966, 10.113, 6.965], [2.054, 2.044, 7.028], [1.95, 6.172, 7.087], [5.963, 6.024, 7.113], [6.061, 1.936, 7.17], [6.034, 9.939, 7.226], [1.981, 4.073, 8.44], [2.141, 0.042, 8.467], [1.739, 8.22, 8.513], [6.004, 3.975, 8.531], [6.22, 11.947, 8.613], [5.997, 7.886, 8.691], [3.791, 8.766, 9.649], [4.088, 11.47, 9.878], [3.959, 4.625, 9.896], [8.005, 4.257, 9.952], [0.425, 11.589, 10.122], [2.603, 2.289, 10.274], [1.68, 6.38, 10.436], [4.636, 6.838, 10.857], [0.948, 9.055, 10.854], [7.254, 7.202, 10.836], [5.4, 2.764, 10.991], [0.044, 1.993, 11.134], [6.272, 11.944, 11.228], [4.261, 9.798, 11.893], [3.797, 0.624, 12.056], [3.498, 2.727, 12.076], [1.202, 4.216, 12.159], [6.612, 5.132, 12.119], [2.197, 6.066, 12.36], [1.396, 11.24, 12.426], [3.847, 4.785, 12.45], [6.778, 2.938, 12.603], [2.317, 9.265, 12.486], [7.09, 10.109, 12.6], [6.145, 7.798, 13.096], [2.026, 1.999, 13.455], [3.372, 7.496, 13.309], [7.366, 1.17, 13.616], [4.943, 2.584, 13.758], [0.767, 8.566, 13.717], [2.896, 0.052, 13.94], [7.178, 6.132, 13.948], [5.247, 11.538, 14.036], [1.353, 5.848, 14.293], [5.087, 9.407, 14.033], [1.299, 3.693, 14.432], [7.258, 3.965, 14.475], [3.015, 10.032, 14.462], [1.01, 11.72, 15.131], [5.16, 5.646, 14.784], [3.326, 6.461, 15.349], [6.855, 0.047, 15.424], [3.081, 4.016, 15.491], [6.991, 9.883, 15.369], [5.212, 3.622, 15.63], [1.105, 9.639, 15.688], [3.42, 1.046, 15.75], [7.329, 7.089, 15.806], [4.776, 8.3, 15.813], [0.846, 2.363, 16.0], [6.16, 1.813, 16.257], [2.025, 7.804, 16.223], [0.99, 5.074, 16.967], [5.084, 11.112, 16.872], [2.324, 10.578, 17.218], [6.283, 4.605, 17.192], [3.782, 5.905, 17.384], [7.724, 11.815, 17.482], [1.988, 3.26, 17.567], [5.924, 9.225, 17.469], [4.145, 2.928, 17.748], [8.127, 8.976, 17.738], [4.073, 0.676, 17.795], [8.041, 6.688, 17.854], [6.062, 7.257, 18.286], [2.05, 1.217, 18.24], [7.935, 2.872, 18.566], [3.95, 8.828, 18.509], [1.925, 9.374, 18.934], [5.927, 3.409, 18.953], [1.823, 7.151, 19.019], [5.851, 1.156, 19.048], [4.003, 6.86, 19.35], [8.063, 0.855, 19.285], [2.212, 4.294, 19.411], [6.226, 10.226, 19.407], [3.739, 11.501, 19.536], [7.666, 5.519, 19.657], [4.948, 5.014, 19.858], [1.001, 10.992, 19.857], [7.882, 8.26, 20.561], [3.889, 2.32, 20.528], [1.174, 1.858, 20.856], [5.177, 7.714, 20.956], [2.666, 9.008, 20.958], [6.597, 3.048, 21.042], [0.734, 6.428, 21.227], [4.868, 0.494, 21.046], [2.932, 6.164, 21.366], [7.068, 0.175, 21.292], [2.803, 3.822, 21.439], [7.041, 9.922, 21.386]]}}], "notes_on_the_results": {"notes": ["in 3 of its 4 cells the two crystals have mixed, so the interface isn't abrupt: the barrier there is that of the mixed layer found, and not of the contact's own crystal and face, and the interface energy includes the heat of that reaction, as far as this thin cell and short search let it go", "the search could add or remove atoms at the chemical potentials given, as if from a reservoir, and the interface energy includes what that gained; had the two crystals been their only source, with pure elements left over, the same cells would give 0.99 J/m², or less if those elements reacted in turn", "the calculated gap is 0.2 to 0.4 eV narrower than the measured one"]}, "run_times": ["structure search with the learned potential PET-MAD, 4 runs (213 to 239 atoms): 1,122 to 1,555 s each on 16 vCPUs (AMD EPYC).", "r²SCAN relaxation in our DFT code, 4 runs (213 to 239 atoms): 367 to 578 s each on 60 vCPUs (AMD EPYC, Intel Xeon).", "r²SCAN single point in our DFT code (235 atoms): 1,307 s on 60 vCPUs (Intel Xeon).", "r²SCAN single point in our DFT code, 3 runs (213 to 239 atoms): 233 to 739 s each on 60 vCPUs (AMD EPYC, Intel Xeon)."]}